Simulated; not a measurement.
{"fragment": "Al(C2H5)2(hfac)", "formula": "AlC9H11O2F6", "abbreviations": {"hfac": "hexafluoroacetylacetonate, C5HO2F6"}, "face": "θ-CuAl₂(101)", "about": "Part of a network of reactions for the thermal atomic layer deposition of CuAl2 on itself. The slab was cut from the crystal at rev-vdW-DF2's lattice (a = 6.044, c = 4.870 Å), and is 6.3 Å thick, with its lowest 42% of atoms held and Al and Cu outermost. In rev-vdW-DF2 its surface energy is 20% above that of the lowest face that was tried, (001), at chemical potentials midway between those of the film's equilibria with its two neighbouring solids. In rev-vdW-DF2's tests of this slab with Cl, CO and an adatom, a finer k-mesh than the energies' moved an energy of adsorption by up to 0.03 eV (2.5%), a wider cell (where the site was the same) by 0.01 eV (1.1%), and more held layers by 0.11 eV (10.4%), where the percentages are of those energies' mean size. By rev-vdW-DF2's static energies this ending would take up more Al even at the film's Al-poor limit, so a lone fragment here binds to a face that would probably be partly covered. The film is taken to be this form of the crystal, though it may grow in another, or be amorphous.", "method": "Plane-wave PAW DFT. rev-vdW-DF2 made the structures and vibrations, from starts that learned potentials proposed, and r²SCAN+rVV10, optB88-vdW and RPBE are single points on those structures. optB88-vdW is close kin to rev-vdW-DF2, so their agreement shows little, and RPBE has no dispersion, so it binds large fragments too weakly. A star marks what is adsorbed. Each fragment is alone in its cell on a clean face, where a film that grows is crowded and rough. Energies are electronic, with no zero-point energy unless they say so. The slab is Al64Cu32, with its lowest 40 atoms held, in a cell of 1.88 nm² by 25 Å, with a dipole correction. Its k-mesh is 2×2 shifted for structures and 2×2 shifted for energies, which are extrapolated from a Gaussian smearing of 0.2 eV. Each energy had a search for lower electronic states. rev-vdW-DF2's also tested for a magnet, and the other methods have spin only where it found one. Free molecules and solids were relaxed in rev-vdW-DF2 too, in cells and meshes of their own, and each method has one cutoff for them and the slab. Atoms count as bonded within 1.22 times the sum of their covalent radii plus 0.1 Å, and hollows of different stacking aren't told apart. Wavenumbers are with the slab held still, so by the reduced mass the stretch of a bond to one of its atoms is too low, by up to about half where that atom is much the lighter.", "search": "The learned potential PET-MAD relaxed 112 starts, which were made by docking it at random sites. It then tried 96 changes to the lowest. Another learned potential relaxed 144 more starts. DFT relaxed 4 of the proposed structures.", "known_errors": ["Against 9 binding energies of H, O and small molecules on Ru, Rh and Ir, derived from measurements, the mean absolute error was 0.33 eV (29% of the mean size) in rev-vdW-DF2, 0.49 (43%) in r²SCAN+rVV10, 0.33 (29%) in optB88-vdW and 0.29 (25%) in RPBE. In rev-vdW-DF2, all of them were too strong. RPBE's error is mostly that of NH₃ and two alkanes, which it binds too weakly or not at all. In rev-vdW-DF2, 7 differences between them of over 0.2 eV (0.61 on average) were 25% off, and 100% had the right sign. So rev-vdW-DF2 missed our pass mark (0.2 eV and 25%, with differences under 50% off and 85% right in sign). Trends between faces are barely tested. No measured case had a halogen, a precursor or a large ligand, or was on Mo or a compound.", "In all 26 whole reactions that were checked against tabulated enthalpies (of metal halides, carbonyls and RuO₄), all four methods put the way from the gaseous precursor to the film too far uphill, by a mean 1.6 to 1.9 eV a molecule (47% to 57% of the mean size). Their spread doesn't show this error, and how it's shared among the steps is unknown.", "A random 75 early fragments were searched again, about three times as hard and from another seed. In rev-vdW-DF2 that found a state over 0.1 eV lower (3% of a mean formation energy) in 6 of them, by at most 0.8 eV. The larger ones among them had had about 50 to 65 starts on PET-MAD, where later ones have 112."], "first_starts_that_became_something_else_on_PET-MAD": {"Al(CF2C(O)CHC(CF3)O)(C2H5)2* + F*": 14, "Al(C2H5)(hfac)* + C2H5*": 9, "Al(CF3C(O)CHC(CF)O)(C2H5)2* + 2 F*": 3, "Al(CF2C(O)CHC(CF3)O)(C2H5)* + C2H5* + F*": 3, "others": 4}, "adsorption_energy_eV": {"reaction": "Al(C2H5)2(hfac)(g) → Al(C2H5)2(hfac)*", "rev-vdW-DF2": -1.83, "r²SCAN+rVV10": -2.09, "optB88-vdW": -2.06, "RPBE": 0.33, "range": "2.42 eV, 153% of their mean size (0.26 eV without RPBE)", "signs": "differ, but only by RPBE's"}, "formation_energy_eV": {"reaction": "Al(solid) + 9 CH4(g) + 2 H2O(g) + 6 HF(g) → Al(C2H5)2(hfac)* + 17.5 H2(g)", "rev-vdW-DF2": 8.89, "r²SCAN+rVV10": 9.63, "optB88-vdW": 8.13, "RPBE": 13.31, "range": "5.18 eV, 52% of their mean size (1.50 eV without RPBE)", "signs": "agree"}, "desorption": {"about": "Whole, by detailed balance with an ideal gas, assuming that every collision sticks with no barrier, on 15 sites a nm². It may react sooner. The adsorbate's atoms vibrate harmonically on a rigid slab, with imaginary modes and those under 50 cm⁻¹ raised to that, which understates the entropy of what is loosely bound.", "°C": [200, 300, 400], "rev-vdW-DF2_zero_point_change_on_adsorbing_eV": -0.03, "free_energy_of_adsorption_at_10_Pa_eV": {"rev-vdW-DF2": [-0.25, 0.08, 0.41], "r²SCAN+rVV10": [-0.51, -0.18, 0.15], "optB88-vdW": [-0.48, -0.15, 0.18]}, "log10_rate_constant_per_s": {"rev-vdW-DF2": [1.0, 4.4, 6.7], "r²SCAN+rVV10": [-1.7, 2.1, 4.7], "optB88-vdW": [-1.4, 2.4, 5.0], "range": [2.7, 2.3, 2.0]}, "unbound_at_this_structure_or_too_weakly_bound_for_a_rate_in": ["RPBE"]}, "in_rev-vdW-DF2": {"bonded": "O to 1 Al (×2); C to 1 Cu", "bonds_to_the_slab_Å": {"O16–Al(s)": [1.86], "C17–Cu(s)": [2.1], "O21–Al(s)": [1.91]}, "own_bonds_Å": {"Al1–C2": 1.97, "C2–C5": 1.54, "Al1–C9": 1.98, "C9–C12": 1.54, "Al1–O16": 1.89, "O16–C17": 1.47, "C17–C18": 1.46, "C18–C20": 1.35, "Al1–O21": 1.95, "C20–O21": 1.4, "C20–C22": 1.5, "C22–F23": 1.35, "C22–F24": 1.37, "C22–F25": 1.36, "C17–C26": 1.52, "C26–F27": 1.36, "C26–F28": 1.36, "C26–F29": 1.37}, "bader_charge_e": -1.63, "bader_charges_e": {"Al1": 2.35, "C2": -0.66, "C5": 0.03, "C9": -0.67, "C12": 0.02, "O16": -1.4, "C17": 0.24, "C18": -0.02, "C20": 0.42, "O21": -1.42, "C22": 1.72, "F23": -0.64, "F24": -0.64, "F25": -0.61, "C26": 1.7, "F27": -0.62, "F28": -0.65, "F29": -0.66}, "work_function_eV": {"clean": 4.58, "with_it": 4.78}, "d_band_centre_of_the_bonded_atoms_when_clean_eV": -3.3, "largest_move_of_a_slab_atom_Å": 0.74, "wavenumbers_cm-1": "39 47 49 56 62 64 74 79 83 96 113 119 134 144 161 167 177 204 213 222 227 247 278 287 313 338 343 362 411 447 460 485 503 537 549 564 571 591 611 619 631 646 682 732 759 817 866 887 910 918 930 943 967 973 993 1030 1046 1074 1088 1137 1170 1174 1186 1198 1220 1256 1288 1356 1358 1367 1402 1441 1449 1451 1462 1592 2884 2909 2913 2920 2927 2962 2973 2981 2988 2995 3085", "poses_and_their_eV_above_it_on_the_structures_mesh": [["O to 1 Al (×2); C to 1 Cu", 0.0], ["O to 1 Al; C to 1 Al; C to 1 Cu", 0.32], ["O to 1 Al; C to 1 Cu", 0.4]], "structure_Å": "Al1 0.00 0.00 2.76; C2 0.16 -0.46 4.66; H3 -0.85 -0.51 5.09; H4 0.60 -1.45 4.84; C5 0.98 0.61 5.42; H6 0.54 1.61 5.33; H7 2.01 0.68 5.04; H8 1.06 0.39 6.50; C9 -0.60 1.87 2.49; H10 0.23 2.48 2.88; H11 -0.73 2.23 1.46; C12 -1.88 2.14 3.30; H13 -2.15 3.21 3.30; H14 -2.74 1.58 2.89; H15 -1.77 1.83 4.35; O16 1.54 -0.47 1.76; C17 1.93 -1.89 1.78; C18 0.90 -2.79 2.28; H19 1.25 -3.74 2.70; C20 -0.44 -2.60 2.26; O21 -1.01 -1.39 1.83; C22 -1.39 -3.50 2.99; F23 -0.93 -4.77 3.08; F24 -2.62 -3.55 2.38; F25 -1.64 -3.06 4.26; C26 3.21 -1.97 2.61; F27 3.03 -1.57 3.90; F28 3.70 -3.23 2.66; F29 4.18 -1.16 2.11; Al(s) 2.03 0.11 0.07; Cu(s) 2.24 -2.52 -0.19; Al(s) -1.84 -1.33 0.11"}, "run_times": ["a search for a fragment's poses with the learned potential PET-MAD (125 atoms): 1,508 s on 16 vCPUs (AMD EPYC).", "relaxations with a learned potential, and not DFT (125 atoms): 51 s on one shared H100.", "rev-vdW-DF2 relaxation of a slab, 5 runs (96 to 125 atoms): 142 to 585 s each on 16 vCPUs (AMD EPYC, Intel Xeon).", "rev-vdW-DF2 single point on a slab, with a search for lower electronic states, 3 runs (96 to 125 atoms): 40 to 317 s each on 16 vCPUs (Intel Xeon).", "r²SCAN+rVV10 single point on a slab, with a search for lower electronic states, 2 runs (96 to 125 atoms): 136 to 201 s each on 16 vCPUs (Intel Xeon).", "optB88-vdW single point on a slab, with a search for lower electronic states, 2 runs (96 to 125 atoms): 31 to 67 s each on 16 vCPUs (AMD EPYC, Intel Xeon).", "RPBE single point on a slab, with a search for lower electronic states, 2 runs (96 to 125 atoms): 27 to 48 s each on 16 vCPUs (AMD EPYC).", "rev-vdW-DF2 force constants of an adsorbate by finite differences in the DFT code, 5 runs (125 atoms): 852 to 1,258 s each on 16 vCPUs (AMD EPYC)."]}